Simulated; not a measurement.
{"formula": "Hf3NiIr2GaAl2", "space_group": "Amm2", "property": "relaxed structure and formation energy", "method": {"name": "r²SCAN", "program": "dft", "known_error": "On alloys and other crystals with few anions or none in our tests, it missed measured formation enthalpies by 0.05 eV per atom and volumes by 1.5% on average. Its competing phases and elements may have used any of our builds. Put on one zero, their energies agreed within 0.13 meV per atom in nine of ten, but about one magnetic run in fifty ended in another state."}, "notes": ["A learned potential took the relaxation's first steps, and DFT finished it. No distortion of lower symmetry was looked for, except any that an order of spins or orbitals brings, so the crystal may be unstable against one.", "The values with spin–orbit coupling rest on a further run, with no atom moved. All the others leave it out.", "The hull is built from a list of measured and predicted phases of these elements, in the same method. Most of those were relaxed by a learned potential and then loosely by DFT, which in a few left the potential's cell as it was.", "In our tests the cohesive energies of 22 transition metals missed by 0.4 eV per atom on average, and a compound carries its elements' errors in proportion.", "The states at the Fermi level are averaged over about 0.1 eV.", "A label such as Hf1 counts that element's sites, in the structure's order.", "Our list of phases has no other structure of this formula, so none was compared."], "structure": {"cell": {"a": 3.234, "b": 12.514, "c": 7.277}, "sites": [["Hf", "2a", 0, 0, 0], ["Hf", "4d", 0, 0.1952, 0.4051], ["Ni", "2a", 0, 0, 0.602], ["Ir", "4e", 0.5, 0.1689, 0.099], ["Ga", "2b", 0.5, 0, 0.3443], ["Al", "4e", 0.5, 0.1272, 0.7319]], "relaxed_in": "r²SCAN", "before_relaxation": {"source": "a calculated one from the Open Quantum Materials Database", "space_group": "Amm2", "cell": {"a": 3.399, "b": 12.327, "c": 7.163}, "sites": [["Hf", "2a", 0, 0, 0], ["Hf", "4d", 0, 0.1992, 0.3954], ["Ni", "2a", 0, 0, 0.5972], ["Ir", "4e", 0.5, 0.1686, 0.0931], ["Ga", "2b", 0.5, 0, 0.3421], ["Al", "4e", 0.5, 0.1248, 0.7233]]}}, "values": {"formation_energy_eV_per_atom": -0.892, "energy_above_hull_meV_per_atom": 10, "cohesive_energy_eV_per_atom": 6.23, "band_gap_eV": 0.0, "states_at_fermi_level_per_eV_per_atom": 0.27, "unenhanced_sommerfeld_coefficient_mJ_per_K2_per_mol_of_atoms": 0.64, "density_g_per_cm3": 12.43, "volume_Å3_per_atom": 16.36, "magnetic_order": "none", "formation_energy_with_spin_orbit_eV_per_atom": -0.896, "band_gap_with_spin_orbit_eV": 0.0, "states_at_fermi_level_with_spin_orbit_per_eV_per_atom": 0.23, "dimensions_of_bonding": 3, "is_polar": true, "nearest_neighbours_Å": {"Ni–Al": 2.46, "Ni–Ga": 2.48, "Ir–Al": 2.72, "Hf–Ir": 2.74}, "neighbours": {"Hf1": "4 Ir at 2.76 Å, 1 Ni at 2.90 Å, 2 Ga at 2.98 Å, 4 Al at 2.99 Å and 2 Hf at 3.23 Å", "Hf2": "4 Ir (2 at 2.74 and 2 at 2.77 Å), 1 Ni at 2.83 Å, 2 Ga at 2.96 Å, 4 Al (2 at 3.00 and 2 at 3.02 Å) and 2 Hf at 3.23 Å", "Ni": "4 Al at 2.46 Å, 2 Ga at 2.48 Å and 3 Hf (2 at 2.83 and 1 at 2.90 Å)", "Ir": "2 Al at 2.72 and 2.73 Å, 6 Hf (2 at 2.74, 2 at 2.76 and 2 at 2.77 Å), 1 Ga at 2.77 Å and 2 Ir at 3.23 Å", "Ga": "2 Ni at 2.48 Å (82° apart), 2 Ir at 2.77 Å and 6 Hf (4 at 2.96 and 2 at 2.98 Å)", "Al": "2 Ni at 2.46 Å (82° apart), 2 Ir at 2.72 and 2.73 Å and 6 Hf (2 at 2.99, 2 at 3.00 and 2 at 3.02 Å)"}, "shortest_distances_of_other_pairs_Å": {"Al–Al": 3.18, "Ni–Ni": 3.23, "Ga–Ga": 3.23, "Ga–Al": 3.24}, "lowest_mixture_of_other_formulas": [{"formula": "HfIrAl", "space_group": "Pnma", "share_of_atoms": 0.667, "formation_energy_eV_per_atom": -1.016, "structure_is_from": "OQMD"}, {"formula": "HfNiGa", "space_group": "P-62m", "share_of_atoms": 0.333, "formation_energy_eV_per_atom": -0.672, "structure_is_from": "the Materials Project"}], "energy_above_that_mixture_meV_per_atom": 10}, "notes_on_the_results": {"notes": ["The formation energy is relative to hcp Hf, ferromagnetic fcc Ni, fcc Ir, α-Ga and fcc Al.", "No lower state came from starting with parallel or opposed spins."]}, "run_times": {"relaxation_and_ground_state": ["The learned potential PET-OMat, first guess at the structure, which DFT may not use (9 atoms): 9 s on 4 vCPUs (AMD EPYC).", "r²SCAN single point, 8 runs (9 atoms): from 14 s (210 k-points, light settings) to 55 s (210 k-points, spin-polarised, light settings) on 4 vCPUs (AMD EPYC), summing to 4.0 min.", "r²SCAN single point, 4 runs (18 atoms, 128 k-points, spin-polarised, light settings): 14 to 29 s each on 16 vCPUs (AMD EPYC), summing to 94 s.", "r²SCAN relaxation, 2 runs (9 atoms): 11 s (240 k-points, 4 steps) and 21 s (600 k-points, 5 steps) on 16 vCPUs (AMD EPYC).", "r²SCAN single point with band energies (9 atoms, 288 k-points, bands at 256 k-points): 14 s on 16 vCPUs (AMD EPYC).", "r²SCAN single point with density of states (9 atoms, 144 k-points, 1,152-point k-mesh for the density of states): 11 s on 16 vCPUs (AMD EPYC).", "r²SCAN+SOC single point with density of states (9 atoms, 144 k-points, 1,152-point k-mesh for the density of states): 42 s on 16 vCPUs (AMD EPYC).", "Together these used 68 vCPU-minutes."]}}